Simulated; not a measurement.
{"formula": "Sc4InGeN2", "space_group": "P-6m2", "property": "Bader charges", "method": {"name": "r²SCAN, with Bader's analysis of the density", "program": "our DFT code", "known_error": "In our tests on over 100 crystals, our DFT code's and VASP's mean charges of an element differed by 0.01 e in the median, and by about 0.3 e at most, in perchlorates, where our DFT code's match a calculation with all the electrons."}, "notes": ["A Bader charge is not an oxidation state: in a salt it's usually smaller, and in an alloy it also counts how the atoms share the space.", "Our own script averages the atoms' charges, and gives any maximum of the density on a bond between two like atoms of a non-metal or metalloid to those atoms.", "Electrons between the atoms, as in an electride, count as an atom's unless the density has a maximum there."], "values": {"mean_charges_e": {"Sc": 1.61, "In": -1.15, "Ge": -1.28, "N": -2.01}, "mean_basin_volumes_Å3": {"Sc": 10.7, "In": 31.1, "Ge": 26.4, "N": 14.9}}, "structure": {"cell": {"a": 3.254, "c": 14.162}, "sites": [["Sc", "2g", 0, 0, 0.348], ["Sc", "2h", "1/3", "2/3", 0.1773], ["In", "1a", 0, 0, 0], ["Ge", "1d", "1/3", "2/3", 0.5], ["N", "2i", "2/3", "1/3", 0.2615]], "relaxed_in": "r²SCAN", "starting_structure": "a calculated one from the Open Quantum Materials Database"}, "ground_state": {"method": "r²SCAN", "program": "our DFT code", "energy_above_hull_meV_per_atom": 81, "magnetic_order": "none"}, "run_times": {"this_property": ["Our DFT code, r²SCAN single point with Bader charges (8 atoms, 900 k-points): 27 s on 4 vCPUs (AMD EPYC)."]}}